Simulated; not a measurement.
{"film": "amorphous In–Ga–Zn oxide (In:Ga:Zn = 3:2:1)", "defect": "one added H", "method": "Plane-wave PAW DFT in VASP 6.6.1, with the potentials In_d, Ga_d_GW, Zn, O and H, at 450 eV, in a periodic amorphous cell of about 72 metal atoms, made self-consistent at the one k-point (¼, ¼, ¼). Each run begins with a rough one in PBEsol, which in a charged cell gives a BRMIX warning, as it starts from neutral atoms. Every run is a single point at a structure that r²SCAN relaxed in our DFT code, in a cell that a learned potential had quenched. A defect's structure is a minimum from a search about one site. It needn't be the lowest there, nor its charge the stable one. The cell has one defect for about 100 O, and a uniform background cancels any charge. Its O are matched to the perfect film's by the least movement, which also names any vacant site, and a distance from the defect is from the nearest of that site and its H. r²SCAN and LAK are meta-GGAs, and HSE06 is a screened hybrid. A shift is a core electron's binding energy, as XPS sees it, less its element's mean in the perfect cell. An initial-state shift has no hole, and is that of the depth of r²SCAN's 1s level, for the metals too. A shift with the hole comes from the cost in total energy of taking an electron from one atom's O 1s, In 3d, Ga 2p or Zn 2p shell and out of the cell, while the valence electrons relax, without spin, and the atoms and the other core electrons are held. That cost less the 1s level's depth is set against its mean over eight O, or two atoms of that metal, drawn at random from the perfect cell, and the difference is added to the initial-state shift. A defect's cell is aligned with the perfect one on the levels of the half of the atoms that lie furthest from the defect. The atoms described are any hydroxyl's O, the nearest metal to any H on metal and, where electrons are trapped, the nearby metal or pair of metals whose spheres gain most s electrons in r²SCAN. Beside an H, those must also match the metals that hold the electrons in our DFT code. If that leaves no O or no metal, the most changed one is added, which is that within 4 Å whose 1s level the defect moves most, up or down. In, Ga and Zn count as bonded to O within 2.65, 2.35 and 2.5 Å, and to H within 2.45, 2.2 and 2.25, and H to O within 1.3.", "film's_making": "The film is modelled by 8 cubic, periodic and stoichiometric cells of 174 atoms, with no surface and no hydrogen of their own. A learned potential cooled each from a melt, at 10 K/ps from 1,900 to 700 K, at no pressure. r²SCAN relaxed the cells to zero pressure, though a cube keeps a shear stress of about 1 GPa, and aged them: it put a vacancy (neutral, and +2) or a proton at each O, or a hydride beside each metal atom, relaxed, undid that and relaxed again, and kept any form that was over 0.04 eV lower with no O–O or metal–metal bond. A wider search can still find lower ones. A sputtered or ALD film isn't made so, and its structure may differ.", "known_errors": "An initial-state shift can have the wrong sign beside a defect: in our first 450 or so defects, r²SCAN's hole added 0.4 to 1.0 eV at a hydroxyl, and took 0.3 to 1.0 eV from a metal with trapped electrons, 0.2 ± 0.1 from a hydride's metal and 0.1 ± 0.2 from an O beside a vacancy. Beside a charged defect that was alone, with no free carriers, the shifts would be roughly 0.2 eV higher for each positive charge and lower for each negative one, which can be 100% of them, and that isn't added. The few drawn atoms leave the zero of the shifts with a hole unsure by about 0.04 eV, or 8% of a shift of 0.5 eV. In five defects' cells, a cutoff of 600 eV or four k-points moved r²SCAN's shifts by at most 0.01 eV, or 2% of their mean size. Between gases, such shifts were within about 5% of those of PySCF with all electrons, though each metal had only two or three gases. No larger cell was tried, and no second code has repeated a film.", "lab_check": "Against hydroxyls' measured O 1s shifts in eight crystalline hydroxides and oxyhydroxides, r²SCAN's were 14% (0.16 eV) off on average, mostly too small, which passes our bar of 25%. LAK's and HSE06's were 12% off. In amorphous InGaZnO₄, ZnGa₂O₄ and ZnAl₂O₄, seven separations of O 1s from a metal's line, less the same in that metal's own oxide, were 92% (0.23 eV) off in r²SCAN, which misses that bar, though the sources themselves scatter by 0.1 to 0.3 eV. The shifts of metal–metal bonds in GaSe and InSe had the right sign and were 33% too small, but are too few for a test. No shift at a vacancy or a hydride was checked.", "series": "XPS shifts: added H atoms in amorphous In–Ga–Zn oxide (In:Ga:Zn = 3:2:1)", "cell": {"name": "cell 8, site 85", "atoms_with_no_defect": "In36 Ga24 Zn12 O102", "side_Å": 13.08, "film's_density_g/cm³": 6.15}, "charge": "+1", "hydrogen_is": "a hydroxyl", "atoms_within_4_Å_of_the_defect_or_described_below,_by_their_numbers_in_this_cell,_xyz_in_Å": "H 174: 0.00 0.00 0.00; O 153: 0.18 -0.94 0.19; O 157: -1.68 0.87 0.97; O 163: 0.97 0.90 -1.69; In 3: -2.17 -1.18 0.35; In 25: 1.24 -1.43 -1.63; In 28: 2.08 -0.67 1.45; O 147: 0.91 0.74 2.64; O 164: -0.48 -1.05 -2.89; In 34: -0.99 0.03 2.97; O 127: 2.91 -1.27 -0.32; Ga 37: 0.03 0.77 -3.24; O 85: -1.53 -1.88 2.29; Ga 47: 2.04 2.31 -1.27; O 72: -3.10 -0.17 -1.27; Zn 67: 0.75 2.64 2.06; In 10: -3.05 1.73 -0.32; O 169: 1.45 3.23 0.28; O 139: -2.16 -3.03 -0.55; O 100: 1.47 -2.28 2.66", "atoms": [{"line": "O 1s of atom 153", "is": "a hydroxyl's O", "neighbours_(and_how_many_O_each_metal_has)": "In at 2.16 Å (6 O), In at 2.30 Å (5 O), In at 2.37 Å (6 O); H at 0.979 Å", "from_the_defect_Å": 0.98, "in_the_perfect_film": "In at 2.10 Å (6 O), In at 2.18 Å (6 O), In at 2.19 Å (5 O), In at 2.64 Å (6 O)", "moved_from_there_Å": 0.58, "initial-state_shift_in_r²SCAN_eV": 0.91, "of_which_the_change_from_the_perfect_film_eV": 1.33, "shift_with_the_hole_eV": {"r²SCAN": 1.41, "LAK": 1.54, "HSE06": 1.43}}, {"line": "In 3d of atom 25", "is": "the most changed metal within 4 Å", "neighbours": "O at 2.13, 2.13, 2.14, 2.16, 2.17 and 2.35 Å; nearest metal Ga at 2.98 Å", "from_the_defect_Å": 2.5, "in_the_perfect_film": "O at 2.10, 2.15, 2.16, 2.19, 2.20 and 2.34 Å; nearest metal Ga at 3.00 Å", "moved_from_there_Å": 0.11, "initial-state_shift_in_r²SCAN_eV": -0.09, "of_which_the_change_from_the_perfect_film_eV": 0.33, "shift_with_the_hole_eV": {"r²SCAN": 0.02, "LAK": 0.02, "HSE06": 0.03}}], "other_atoms_within_4_Å": {"columns": "the atom (and its neighbours), its distance from the defect in Å, its initial-state shift in r²SCAN, and the change in that from the perfect film, in eV", "rows": ["O 157 (In3) 2.13 -0.33 0.07", "O 163 (InGa2) 2.15 0.13 0.10", "In 3 (6 O) 2.50 -0.28 0.12", "In 28 (5 O) 2.62 0.03 0.27", "O 147 (In3Zn) 2.88 0.33 0.07", "O 164 (In2GaZn) 3.12 0.35 0.06", "In 34 (5 O) 3.13 -0.02 0.11", "O 127 (In3) 3.20 -0.14 0.34", "Ga 37 (4 O) 3.33 0.00 0.04", "O 85 (In4) 3.33 0.07 0.15", "Ga 47 (4 O) 3.34 -0.23 0.02", "O 72 (In4) 3.36 -0.16 0.02", "Zn 67 (4 O) 3.43 0.31 0.02", "In 10 (5 O) 3.52 0.46 0.01", "O 169 (In2GaZn) 3.56 0.39 0.02", "O 139 (In2Ga) 3.76 -0.41 0.14", "O 100 (In2Ga, was In3Ga) 3.80 0.41 0.11"]}, "initial-state_shifts_in_r²SCAN_of_the_cell's_101_O_other_than_a_hydroxyl's": {"mean_change_from_the_perfect_film_of_the_10_within_4_Å_eV": 0.11, "greatest_eV": {"here": 1.35, "at_the_same_sites_in_the_perfect_film": 1.36}, "number_over_+0.8_eV": {"here": 2, "at_the_same_sites_in_the_perfect_film": 2}}, "rough_addition_to_the_shifts_beside_the_defect_if_it_were_alone,_with_no_background_or_free_carriers,_as_a_point_charge_in_the_film's_calculated_static_permittivity_eV": 0.18, "mean_seconds_for_one_hole_on_16_vCPUs,_with_the_last_two_starting_from_r²SCAN's_orbitals": {"the start in PBEsol": 233, "r²SCAN": 326, "LAK": 401, "HSE06": 2740}, "run_times": ["r²SCAN ground state, with core levels and field gradients, in VASP, 2 runs (174 to 175 atoms): 684 to 703 s each on 16 vCPUs (Intel Xeon).", "single points with a core hole in r²SCAN, then LAK, then HSE06, in VASP, 2 runs (175 atoms): 3,661 to 3,743 s each on 16 vCPUs (AMD EPYC).", "LAK ground state, with core levels and field gradients, in VASP (175 atoms): 796 s on 16 vCPUs (AMD EPYC).", "HSE06 ground state, with core levels and field gradients, in VASP (175 atoms): 3,036 s on 16 vCPUs (Intel Xeon)."]}